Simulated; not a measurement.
{"formula": "MgIn2S4", "space_group": "Fd-3m", "property": "point defect", "of": {"defect": "Sn on In's site"}, "method": {"name": "r²SCAN supercell at one k-point, searched from several starting structures in PBEsol, corrected for its size, and set against HSE06's band edges", "program": "VASP 6.6.1, with our DFT code for the band edges and the permittivity, and pydefect 0.10.1 for the correction"}, "notes": ["Charges from +1 to −1 were calculated, in a supercell of 56 atoms whose images lie 10.8 Å apart. There, at one mean-value k-point, away from Γ, VASP relaxed ten defect structures with PBEsol, and then, with r²SCAN, the best at each charge that the defect held. A relaxation stops, often at its first step in the second functional, once it is predicted to gain under 4 meV more in the first or 8 meV in the second, and that gain is counted. One that runs out of steps may have up to 50 meV left. The size correction (after Kumagai and Oba) uses a static permittivity of 11.4.", "The remaining notes are on the crystal's structure and ground state.", "The gap in r²SCAN is typically 20 to 30% too narrow, by our tests."], "caution": "Some of these results are doubtful; see the notes after them.", "structure": {"origin_choice": 2, "cell": {"a": 10.8}, "sites": [["Mg", "8a", 0.125, 0.125, 0.125], ["In", "16d", 0.5, 0.5, 0.5], ["S", "32e", 0.257, 0.257, 0.257]], "relaxed_in": "r²SCAN", "starting_structure": "a calculated one from the Materials Project"}, "values": {"host_band_gap_eV": 2.75, "stable_charges": null, "transition_levels": [{"charges": "+1/0", "above_valence_band_eV": null, "below_conduction_band_eV": null}, {"charges": "0/-1", "above_valence_band_eV": null, "below_conduction_band_eV": null}], "formation_energy_with_fermi_level_at_valence_band_top_eV": {"+1": -1.52, "0": null, "-1": 2.88}, "formation_energy_with_fermi_level_in_mid_gap_eV": null, "growth_for_these_energies": {"favours_the_defect": "most", "chemical_potentials_from_elements_at_0_K_eV": {"Sn": -0.47, "In": -1.23}, "in_equilibrium_with": ["solid MgS from the Materials Project", "solid Sn₂S₃ from the Materials Project"]}, "unpaired_electrons": {"+1": 0, "0": 1, "-1": 0}}, "ground_state": {"method": "r²SCAN", "program": "our DFT code", "energy_above_hull_meV_per_atom": 0, "magnetic_order": "none"}, "notes_on_the_results": {"notes": ["Aligned by the mean electrostatic potential, HSE06's valence-band top lies 0.38 eV below r²SCAN's, and its conduction-band bottom 0.17 eV above r²SCAN's, whose gap is 2.20 eV with the supercell's settings. Unless it is said below, a deep level stays put while those edges move, so its depth changes by that edge's shift.", "The charges' crossing (+1/−1) lies 2.20 eV above the valence-band top.", "At a charge of +1, it has 6 S at 2.57 Å, where In had 6 S at 2.63 Å. At a charge of −1, it has 6 S at 2.81 Å, where In had 6 S at 2.63 Å. At a charge of 0 the defect has the localised electron. 37% of its orbital is on one Sn, with 51% in all on six S nearby. The Sn's 6 bonds to S, of 2.57 Å, lengthen by 0.12 Å.", "The following capture's numbers are only for information, and aren't settled, since the energy of one of its two charges isn't. At a charge of 0 the defect can capture a hole from the valence-band top, which frees 1.90 eV. The atoms then move, by 1.9 amu^½ Å in mass-weighted distance, and give 0.58 eV to phonons, so the emission peaks at 1.32 eV. Of that relaxation, 0.16 eV is the correction for the cell's size, mostly for the ions' polarisation beyond it. The motion and its forces are only those within the cell. By the forces that set off that motion, the phonons' mean energy is 34 meV, and so the Huang–Rhys factor is 17. That makes the band 0.33 eV wide at half its height in the cold, and 0.43 eV at 300 K. The two states' parabolas cross 0.76 eV up, which is the classical barrier to capture without light. Any error in HSE06's gap passes into these energies.", "At a charge of 0 the electron is loosely trapped. In our tests such ones came out up to 1.1 eV deeper than in HSE06, so that charge's energy and levels aren't settled. That charge may be the lowest in mid-gap, so the energy there isn't settled.", "These numbers aren't settled, and are only for information. The charges that came out stable are +1, 0 and −1. With the Fermi level at the valence-band top, the formation energy came out at 0.38 eV at a charge of 0. A localised carrier's energy is from an orbital of the distorted cell without it, and moves with its band edge from r²SCAN to HSE06. Counted from the valence-band top, the runs put the level (+1/0) at 1.90 eV and the level (0/−1) at 2.50 eV. In mid-gap the formation energy came out at −0.14 eV.", "With the Fermi level less than 1.52 eV above the valence-band top its energy is below zero, so it would form until it had pushed the Fermi level back.", "Only the nearest neighbours are listed, so longer bonds may be left out. HSE06 often makes so wide a gap too narrow, by a few tenths of an eV or, in the widest, by over 2 eV, so levels may lie further from one edge or both than is given, and one just inside the true gap may be missed. The edges' error also passes into the formation energies of charged states, and of those with a shallow or localised carrier.", "The remaining notes are on the crystal's structure and ground state.", "Only estimates put some other structures of this formula higher, so one may still be lower. They rest partly on a stored DFT result in our DFT code's r²SCAN+rVV10, shifted by a fit to the scale of our DFT code's r²SCAN, and partly on a structure that a learned potential relaxed, and DFT didn't."], "on_the_method": {"known_error": "Twenty donors' levels were 0.15 eV from measured ones on average, but the seven deeper than 0.1 eV were 0.4 off and the worst 1.4; formation energies were 0.5 eV off for Schottky and Frenkel pairs, nearly all in halides, and a like calculation of neutral oxygen vacancies was 0.8 eV off."}}, "run_times": {"this_property": ["Our DFT code, r²SCAN single point (14 atoms, 3×3×3 k-mesh): 3 s on 4 vCPUs (Intel Xeon 6975P-C).", "Our DFT code, HSE06 single point with band energies (14 atoms, 3×3×3 k-mesh, bands at 1 k-point): 76 s on 16 vCPUs (AMD EPYC).", "Our DFT code, r²SCAN single point with band energies (14 atoms, 4×4×4 k-mesh, bands at 4 k-points): 6 s on 4 vCPUs (AMD EPYC).", "Our DFT code, r²SCAN DFPT Γ-point phonons, permittivity and Born charges with their ground state (14 atoms, 4×4×4 k-mesh, further k-points of its own for the field's response): 32 s on 16 vCPUs (AMD EPYC).", "pydefect, finite-size charge corrections, 13 runs: 2 to 4 s each on 4 vCPUs, summing to 29 s.", "Its runs, timed or not, include those on the perfect crystal, and any on an element, but not those behind its hull of competing phases."]}}